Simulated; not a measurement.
{"formula": "NbGaGe", "space_group": "Cmcm", "property": "plasma frequency and Fermi velocity", "method": {"name": "r²SCAN", "program": "The DFT code and BoltzTraP2 26.3.1", "known_error": "In our tests on 28 metals, its plasma frequencies missed the measured ones by 13% in the median and were mostly too high, most of all in the magnets Fe and FeSn, at 1.7 and 2.6 times the measured."}, "notes": ["BoltzTraP2 interpolated the bands from 2410 irreducible k-points. The sums over the Fermi surface are at 300 K, without spin–orbit coupling. The plasma frequency is Drude's, unscreened. All electrons are taken to have one mean free path λ, which isn't calculated. Correlations that make electrons heavier are left out."], "structure": {"cell": {"a": 3.677, "b": 14.437, "c": 3.682}, "sites": [["Nb", "4c", 0, 0.1005, 0.25], ["Ga", "4c", 0, 0.7491, 0.25], ["Ge", "4c", 0, 0.4343, 0.25]], "relaxed_in": "r²SCAN", "starting_structure": "a calculated one from the Alexandria database"}, "values": {"plasma_frequency_eV": 3.05, "rms_fermi_velocity_1e5_m_per_s": 4.92, "resistivity_times_mean_free_path_1e-16_ohm_m2": 27.1, "lowest_plasma_frequency_eV": 2.58, "highest_plasma_frequency_eV": 3.75, "resistivity_times_mean_free_path_along_best_axis_1e-16_ohm_m2": 18.7, "resistivity_times_mean_free_path_along_worst_axis_1e-16_ohm_m2": 38.6}, "ground_state": {"method": "r²SCAN", "program": "dft", "energy_above_hull_meV_per_atom": 13, "magnetic_order": "none"}, "notes_on_the_results": {"notes": ["The plasma frequency is 3.75 eV along a, 2.67 along c and 2.58 along b, with a root mean square of 3.05. On their own k-mesh, these sums have 0.24 states per eV and atom at the Fermi level.", "The resistivity times λ is 18.7 × 10⁻¹⁶ Ω m² along a, 31.8 along c and 38.6 along b, with a harmonic mean of 27.1."]}, "run_times": {"this_property": ["r²SCAN single point with band energies (6 atoms, 540 k-points, bands at 152 k-points): 17 s on 4 vCPUs (AMD EPYC).", "r²SCAN single point with band energies, 6 runs (6 atoms, 540 k-points): from 7 s (bands at 369 k-points) to 18 s (bands at 2,410 k-points) on 16 vCPUs (AMD EPYC), summing to 61 s.", "BoltzTraP2, band interpolation and Boltzmann transport, 4 runs (6 atoms, 5 bands): from 6 s (152 irreducible k-points) to 30 s (2,410 irreducible k-points) on 4 vCPUs (AMD EPYC), summing to 51 s.", "Together these used 21 vCPU-minutes."]}}